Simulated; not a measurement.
{"formula": "FrLa(SeO4)2", "space_group": "P-3", "property": "refractive index and optical absorption", "method": {"name": "r²SCAN by independent particles, moved to HSE06's gap, without excitons, local fields, phonons or spin–orbit coupling", "program": "dft", "known_error": "In our tests on 54 crystals with direct gaps over 1.2 eV, it missed the refractive index measured below the gap by 3% on average, while Abbe numbers were about a quarter too high, and absorption near the edge was often only half the measured."}, "notes": ["r²SCAN misplaces the f levels of La, so the transitions from or to them are unreliable.", "The onsets share the error of HSE06's gap. In our tests on 19 crystals other than halides to which it gave over 6 eV, HSE06 missed the measured gap, mostly an edge of absorption, by 0.65 eV on average, and was usually too narrow.", "The remaining notes are on the crystal's structure and ground state.", "Nearly all the compounds of Fr from which the hull is built are copies of like elements' compounds, so a missing competing phase is likelier than usual.", "The gap in r²SCAN is typically 20 to 30% too narrow, by our tests."], "caution": "Some of these results are doubtful; see the notes after them.", "values": {"refractive_index_at_long_wavelengths": 1.62, "electronic_permittivity": 2.61, "refractive_index_at_589_nm": 1.63, "refractive_index_at_589_nm_by_polarisation": {"across c": 1.62, "along c": 1.65}, "birefringence_at_long_wavelengths": 0.027, "birefringence_at_589_nm": 0.028, "abbe_number": 53, "onset_of_direct_absorption_at_1_per_μm_eV": 6.63, "onset_above_band_gap_eV": 0.48, "onset_of_direct_absorption_at_10_per_μm_eV": 7.25, "direct_absorption_at_589_nm_per_μm": 0, "efficiency_of_an_ideal_solar_cell_0.5_μm_thick_by_direct_absorption_percent": 0.0}, "structure": {"cell": {"a": 5.655, "c": 9.215}, "sites": [["Fr", "1a", 0, 0, 0], ["La", "1b", 0, 0, 0.5], ["Se", "2d", "1/3", "2/3", 0.2737], ["O", "2d", "1/3", "2/3", 0.0983], ["O", "6g", 0.0946, 0.369, 0.338]], "relaxed_in": "r²SCAN", "starting_structure": "a guess, made by putting other elements into another crystal's structure, with its cell estimated from like compounds, by learned potentials and a fit to DFT's volumes"}, "ground_state": {"method": "r²SCAN", "program": "dft", "energy_above_hull_meV_per_atom": 0, "magnetic_order": "none"}, "notes_on_the_results": {"notes": ["Every transition is moved up by 1.20 eV, which makes the least direct gap 6.15 eV, as in HSE06. That is also its band gap.", "The transition across r²SCAN's least direct gap, at Γ, is weak: its Kane energy 2|p|²/m is 0.07 eV, as a mean over polarisations (0.11 across c and 0.00 along c). That is summed over the 2 transitions within about 0.03 eV of the lowest. The first transition at that point whose mean Kane energy is 1 eV or more lies 1.08 eV higher.", "Direct absorption that is under 1 per μm, but can still matter in a thick piece, begins at the least direct gap of 6.15 eV.", "The polarisations' onsets lie close together: their spread, from where one reaches 1 per μm to where all do, is 0.02 eV.", "Up to 13 eV, the mean ε₂, smoothed by 0.1 eV, has 5 peaks, of which the lowest in energy and the most prominent are 3.2 at 7.9 eV, 2.6 at 8.7 eV, 3.0 at 9.8 eV and 3.0 at 11.4 eV.", "Spin–orbit coupling, which is left out, narrows the least direct gap by 0.06 eV, and may move the onsets by as much."]}, "run_times": {"this_property": ["HSE06 single point with band energies (12 atoms, 32 k-points, bands at 1 k-point): 19 s on 16 vCPUs (Intel Xeon).", "r²SCAN single point with independent-particle optics, 2 runs (12 atoms, 75 k-points): 8 s (1 k-point for the optics, 41 empty bands) and 6.4 min (61 empty bands, k·p interpolation between the k-points) on 4 vCPUs (AMD EPYC).", "Together these used 31 vCPU-minutes."]}}